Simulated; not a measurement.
{"formula": "Ag2BeSiSe4", "space_group": "I-4", "property": "self-trapping of a carrier as a small polaron", "of": {"carrier": "electron"}, "method": {"name": "r²SCAN supercell at one k-point, searched from several distortions in PBEsol, with the carrier's self-interaction avoided by taking its energy from an orbital of the distorted, neutral cell and its forces from a run with a twentieth of it, and corrected for the cell's size", "program": "VASP 6.6.1, with our DFT code for the permittivities, and pydefect 0.10.1 for the correction", "known_error": "In 34 cases in oxides and halides, of which only three were free holes, it agreed with measurement on whether a carrier traps itself."}, "notes": ["A starting distortion around a single atom was calculated for Si and Ag, and for no other element.", "The remaining notes are on the crystal's structure and ground state.", "r²SCAN puts Cu's and Ag's filled d levels too high, so such a compound's gap is typically 0.6 to 1.1 eV too narrow, and can close."], "structure": {"cell": {"a": 5.907, "c": 10.243}, "sites": [["Ag", "2a", 0, 0, 0], ["Ag", "2c", 0, 0.5, 0.25], ["Be", "2b", 0, 0, 0.5], ["Si", "2d", 0, 0.5, 0.75], ["Se", "8g", 0.1946, 0.2484, 0.6219]], "relaxed_in": "r²SCAN", "starting_structure": "a calculated one from the Alexandria database"}, "values": {"trapping_energy_eV": 0.0}, "ground_state": {"method": "r²SCAN", "program": "our DFT code", "energy_above_hull_meV_per_atom": 17, "magnetic_order": "none"}, "notes_on_the_results": {"notes": ["The supercell has 48 atoms, and its images lie 10.7 Å apart. In that cell, at one mean-value k-point, away from Γ, VASP relaxed three starting distortions with PBEsol, and then with r²SCAN the lowest that stayed localised and the likeliest that didn't. In r²SCAN, at that k-point, the undistorted cell's lowest empty orbital is 52% on Se, 25% on Ag and 21% on Si, counting only what lies within spheres about the atoms, which would miss much of it if it is s-like. The electron's level is the energy of the lowest empty orbital of the distorted, neutral cell.", "A localised electron is only metastable, and costs 0.48 eV more than a free one at the conduction-band bottom. So the trapping energy is given as 0. Its level lies 0.06 eV below that edge, and the distortion costs 0.54 eV.", "24% of its orbital is on one Si, with 49% in all on four Se nearby. The Si's 4 bonds to Se, of 2.29 Å, lengthen by 0.13 Å.", "These energies already include pydefect's correction for the cell's small size, mostly for the ions' polarisation beyond it. It lowers the electron's energy by 0.08 eV and deepens its level by 0.14 eV, but those parts depend on the supercell, and only the totals belong to the crystal. The correction uses a high-frequency permittivity of 6.6 to 7.0 by axis, and a static permittivity of 8.9 to 9.6 by axis."]}, "run_times": {"this_property": ["Our DFT code, r²SCAN single point (8 atoms, 4×4×4 k-mesh): 11 s on 4 vCPUs (AMD EPYC).", "Our DFT code, r²SCAN DFPT Γ-point phonons, permittivity and Born charges with their ground state (8 atoms, 5×5×5 k-mesh, further k-points of its own for the field's response): 58 s on 16 vCPUs (AMD EPYC).", "pydefect, finite-size charge corrections, 2 runs: 2 to 4 s each on 4 vCPUs (AMD EPYC)."]}}